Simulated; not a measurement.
{"formula": "RbKSnSe3", "space_group": "P-1", "property": "effective masses", "method": {"name": "r²SCAN+rVV10 without spin–orbit coupling or phonons, as the bare bands' conductivity masses, averaged over each edge's carriers at 300 K", "program": "The DFT code and BoltzTraP2 26.3.1", "known_error": "In our tests against HSE06 with spin–orbit coupling, r²SCAN's mean masses were 8% off for the electrons of 12 semiconductors and 13% off for the holes of nine, which were mostly too light."}, "notes": ["A carrier's mass is the harmonic mean over directions.", "The distance to the next band is the least at one k-point, among the states within 0.1 eV of the edge.", "Spin–orbit coupling on its heavy atoms can change the masses markedly.", "The remaining notes are on the crystal's structure and ground state.", "The gap in r²SCAN+rVV10 is typically 20 to 30% too narrow, by our tests."], "structure": {"cell": {"a": 6.997, "b": 7.727, "c": 8.654, "alpha": 75.77, "beta": 74.21, "gamma": 66.92}, "sites": [["Rb", "2i", 0.1409, 0.4703, 0.1874], ["K", "2i", 0.3999, 0.7939, 0.3864], ["Sn", "2i", 0.1487, 0.9339, 0.8072], ["Se", "2i", 0.1404, 0.1828, 0.5641], ["Se", "2i", 0.2324, 0.0429, 0.0378], ["Se", "2i", 0.3504, 0.5965, 0.7767]], "relaxed_in": "r²SCAN+rVV10", "starting_structure": "a calculated one from the Open Quantum Materials Database"}, "values": {"electron_mass_mₑ": 0.47, "electron_masses_by_direction_mₑ": {"at 20° from [10−1]": 0.38, "at 16° from [1−10]": 0.46, "at 15° from [101]": 0.66}, "electron_density_of_states_mass_mₑ": 0.44, "effective_density_of_conduction_states_at_300_K_per_cm3": 7.4e+18, "conduction_bottom_at": "Γ", "distance_to_the_next_conduction_band_eV": 0.31, "hole_mass_mₑ": 1.7, "hole_masses_by_direction_mₑ": {"at 11° from a": 0.65, "at 8° from c": 6.1, "at 6° from the normal to the ac plane": 16}, "hole_density_of_states_mass_mₑ": 4.3, "effective_density_of_valence_states_at_300_K_per_cm3": 2.2e+20, "valence_top_at": "Γ", "distance_to_the_next_valence_band_eV": 0.03}, "ground_state": {"method": "r²SCAN+rVV10", "program": "dft", "energy_above_hull_meV_per_atom": 2, "magnetic_order": "none"}, "run_times": {"this_property": ["r²SCAN+rVV10 single point with band energies, 6 runs (12 atoms, 36 k-points): from 10 s (bands at 20 k-points) to 39 s (bands at 320 k-points) on 16 vCPUs (Intel Xeon), summing to 2.4 min.", "r²SCAN+rVV10 single point with band energies (12 atoms, 36 k-points, bands at 1 k-point): 15 s on 4 vCPUs (Intel Xeon).", "BoltzTraP2, band interpolation and Boltzmann transport (12 atoms, 8 bands, 608 irreducible k-points): 30 s on 4 vCPUs (AMD EPYC).", "Together these used 41 vCPU-minutes."]}}